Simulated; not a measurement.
{"formula": "La2Rh4AsP3", "space_group": "P-4m2", "property": "electric field gradients and quadrupole couplings", "method": {"name": "r²SCAN", "program": "dft", "known_error": "In our tests on 74 crystals, none a known magnet or with a U, 83 quadrupole couplings lay typically 10% from the measured ones, but small ones can be far off, and in four salts with nearly degenerate d orbitals Fe's Mössbauer splittings were mostly 1.6 to 3 times too large."}, "notes": ["The gradients are for atoms at rest. Vzz is the tensor's principal value of largest size. A coupling is the size of eQVzz/h, for the isotope's tabulated quadrupole moment Q (Stone, IAEA, INDC(NDS)-0833, 2021). A site's number counts its element's sites in the structure's order.", "The gradients are those of the magnetic state, whose order, uneven filling of the orbitals or slight distortion can give a site a gradient or an asymmetry that the structure's symmetry forbids. Where it makes a site's atoms differ, the largest is given. An NQR line leaves out the hyperfine field of that order, which would split it."], "caution": "The crystal's structure or ground state is in some doubt; see the notes after the results.", "structure": {"cell": {"a": 4.245, "c": 9.644}, "sites": [["La", "2g", 0, 0.5, 0.2548], ["Rh", "1a", 0, 0, 0], ["Rh", "1b", 0.5, 0.5, 0], ["Rh", "2g", 0, 0.5, 0.6184], ["As", "1c", 0.5, 0.5, 0.5], ["P", "1d", 0, 0, 0.5], ["P", "2g", 0, 0.5, 0.8675]], "relaxed_in": "r²SCAN", "starting_structure": "a calculated one from the Alexandria database"}, "values": {"sites": {"La": {"Vzz_1e21_V_per_m2": 0.8, "asymmetry": 0.04, "isotope": "139La", "quadrupole_coupling_size_MHz": 3.96, "highest_NQR_line_MHz": 0.849}, "Rh1": {"Vzz_1e21_V_per_m2": -4.5, "asymmetry": 0.0}, "Rh2": {"Vzz_1e21_V_per_m2": -4.69, "asymmetry": 0.0}, "Rh3": {"Vzz_1e21_V_per_m2": -3.3, "asymmetry": 0.12}, "As": {"Vzz_1e21_V_per_m2": -10.3, "asymmetry": 0.0, "Vzz_axis": "along c", "isotope": "75As", "quadrupole_coupling_size_MHz": 77.4, "highest_NQR_line_MHz": 38.7}, "P1": {"Vzz_1e21_V_per_m2": -3.83, "asymmetry": 0.0}, "P2": {"Vzz_1e21_V_per_m2": -0.65, "asymmetry": 0.19}}}, "ground_state": {"method": "r²SCAN", "program": "dft", "energy_above_hull_meV_per_atom": 71, "magnetic_order": "antiferromagnetic", "kind_of_order_is_decided_in_this_method": false}, "notes_on_the_results": {"notes": ["By Löwdin's projections, As's p orbital along the axis of Vzz holds 1.26 electrons, and the two across it 1.10 each on average. These counts move charge from anions to cations, so they compare only between sites with like neighbours, and to about 0.03 electron. In our tests an imbalance of under 0.2 electron followed the gradient poorly.", "At La, Rh1, Rh2, Rh3, P1 and P2, a coarser mesh of k-points may change the gradient by up to a quarter, or by 0.04 × 10²¹ V/m² where it is small.", "The remaining notes are on the crystal's structure and ground state.", "The magnetic order is undecided, since the lowest states are too close to rank with confidence. DFT often gives a metal weak moments that the real one lacks, so this one's may not be real.", "The ground state leaves out spin–orbit coupling, which is strong on Rh, and can change or remove the moments, and with them the order and any gap."]}, "run_times": {"this_property": ["r²SCAN single point with electric field gradients, 2 runs (20 atoms, spin-polarised): 38 s (256 k-points) and 77 s (576 k-points) on 16 vCPUs (AMD EPYC).", "r²SCAN single point (20 atoms, 256 k-points, spin-polarised): 49 s on 16 vCPUs (AMD EPYC).", "Together these used 44 vCPU-minutes."]}}